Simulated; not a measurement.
{"formula": "BaAu2Zn2In", "space_group": "P-3m1", "property": "electric field gradients and quadrupole couplings", "method": {"name": "r²SCAN", "program": "dft", "known_error": "These runs use's own PAW data, which differ from the ground state's."}, "notes": ["The gradients are for atoms at rest. Vzz is the tensor's principal value of largest size. A coupling is the size of eQVzz/h, for the isotope's tabulated quadrupole moment Q (Stone, IAEA, INDC(NDS)-0833, 2021).", "Spin–orbit coupling is left out, which can move the gradients at and beside Au and In. In our tests it moved some heavy elements' by next to nothing, and Bi's in Bi₂Se₃ by over half."], "caution": "Some of these results are doubtful; see the notes after them.", "structure": {"cell": {"a": 4.517, "c": 7.824}, "sites": [["Ba", "1a", 0, 0, 0], ["Au", "2d", "1/3", "2/3", 0.3094], ["Zn", "2d", "1/3", "2/3", 0.6868], ["In", "1b", 0, 0, 0.5]], "relaxed_in": "r²SCAN", "starting_structure": "a calculated one from the Alexandria database"}, "values": {"sites": {"Ba": {"Vzz_1e21_V_per_m2": -8.82, "asymmetry": 0.0, "isotope": "137Ba", "quadrupole_coupling_size_MHz": 50.4, "highest_NQR_line_MHz": 25.2}, "Au": {"Vzz_1e21_V_per_m2": 14.3, "asymmetry": 0.0, "Vzz_axis": "along c", "isotope": "197Au", "quadrupole_coupling_size_MHz": 189, "highest_NQR_line_MHz": 94.3}, "Zn": {"Vzz_1e21_V_per_m2": 5.87, "asymmetry": 0.0, "isotope": "67Zn", "quadrupole_coupling_size_MHz": 17.3, "highest_NQR_line_MHz": 5.19}, "In": {"Vzz_1e21_V_per_m2": 4.21, "asymmetry": 0.0, "isotope": "115In", "quadrupole_coupling_size_MHz": 78.6, "highest_NQR_line_MHz": 13.1}}}, "ground_state": {"method": "r²SCAN", "program": "dft", "energy_above_hull_meV_per_atom": 70, "magnetic_order": "none"}, "notes_on_the_results": {"notes": ["At Au, a coarser mesh of k-points changes the gradient by 10%.", "By Löwdin's projections in the DFT code, Au's d orbitals hold 9.70 electrons, and dxy + dx²−y² − (dxz + dyz)/2 − dz² is −0.04, with z along the axis of Vzz. These counts move charge from anions to cations, so they compare only between sites with like neighbours, and to about 0.03 electron. A positive imbalance makes Vzz more positive, but uneven p orbitals, which aren't counted, often outweigh it.", "The gradient at Au is less sure than the known error says. Those of linear gold(I) were 11 to 38% too small, and those of square-planar gold(III) up to 1.9 mm/s off, most of all where the measured one is near zero.", "At Ba, Zn and In, a coarser mesh of k-points may change the gradient by up to a quarter, or by 0.04 × 10²¹ V/m² where it is small."]}, "run_times": {"this_property": ["r²SCAN single point with electric field gradients (6 atoms, 3,564 k-points): 24 s on 4 vCPUs (AMD EPYC).", "r²SCAN single point with electric field gradients on a coarser k-mesh as a check (6 atoms, 1,536 k-points): 43 s on 4 vCPUs (Intel Xeon).", "r²SCAN single point (6 atoms, 847 k-points): 20 s on 4 vCPUs (AMD EPYC).", "Together these used 5.8 vCPU-minutes."]}}